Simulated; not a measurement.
{"formula": "Tm", "space_group": "Fm-3m", "property": "orbital make-up of the electronic states", "method": {"name": "r²SCAN, with Löwdin's projections of the states", "program": "our DFT code", "known_error": "In our tests on 61 crystals, our DFT code and VASP agreed within 0.05 eV on a centre and 1 point on a share nine times in ten, but another choice of orbitals often changes a share by 10 to 60% of itself, and typically moves a centre by 0.1 eV, or by 0.3 for an early metal's d and 0.7 for a metal's p."}, "notes": ["Our DFT code projects the states on free atoms' orbitals, made orthogonal by Löwdin's method, and our own script averages over energy, so counts and shares are approximate.", "A shell's centre is the mean energy of the middle 80% of its filled states, over all its element's atoms, and its marks are the means around their 10% and 90% points. Its count includes its share of the bonds, so a formally empty shell has one too.", "Energies are from the Fermi level, and states are counted down to −17 eV. A shell may have gaps between its marks, so its centre is a mean and needn't be a level. Weight in a distant band can pull a mark far out, and the centre too.", "Densities of states are of both spins, and are converged to about 5%, except beside narrow peaks and in dips. Those at the Fermi level are averaged over about 0.1 eV, so beside a steep edge they take in its tail.", "The rest of the states lies in shells that aren't named, such as most elements' outer s, or in no orbital, as between the atoms. Most metals' empty p shells aren't projected on, so their neighbours' counts and shares take in part of that weight.", "The d shell of Tm is wide enough to take in part of the neighbours' states, so its weight in the filled states and at the Fermi level can be too high.", "The remaining notes are on the crystal's structure and ground state.", "Tm is calculated as trivalent, with its 4f electrons held in the core, so their moment and levels are left out. Its PAW file is pslibrary's, regenerated with an added f projector that was set by agreement with VASP."], "values": {"filled_shells": {"Tm 5d": {"electrons_per_atom": 2.1, "centre_eV": -1.01, "lower_mark_eV": -2.4, "upper_mark_eV": -0.1}}, "states_at_the_fermi_level_per_eV_per_atom": 1.49, "mean_states_per_eV_per_atom_in_ranges_from_the_fermi_level": {"−1.5 to 0 eV": 1.03, "−0.3 to 0 eV": 1.56, "0 to 0.3 eV": 1.46, "0 to 1.5 eV": 1.43}, "shares_at_the_fermi_level_percent": {"Tm 5d": 88, "the rest": 12}, "states_at_the_fermi_level_per_eV_per_atom_of_its_element": {"Tm 5d": 1.32}}, "structure": {"cell": {"a": 4.937}, "sites": [["Tm", "4a", 0, 0, 0]], "relaxed_in": "r²SCAN", "starting_structure": "a calculated one from the Materials Project"}, "ground_state": {"method": "r²SCAN", "program": "our DFT code", "energy_above_hull_meV_per_atom": 77, "magnetic_order_without_4f_moments": "none"}, "notes_on_the_results": {"notes": ["Within 1.5 eV of the Fermi level the density of states, per eV and atom and averaged over about 0.1 eV, is highest (1.61) at −0.40 eV. Within 1.5 eV of the Fermi level it is lowest (0.67) at −1.05 eV.", "The remaining notes are on the crystal's structure and ground state.", "The crystal lies 77 meV per atom above another structure of this formula, a measured one (COD 1540058) in space group P6_3/mmc."]}, "run_times": {"this_property": ["Our DFT code, r²SCAN single point with density of states (1 atom, 12×12×12 k-mesh, 23×23×23 k-mesh for the density of states): 2 s on 4 vCPUs (AMD EPYC)."]}}